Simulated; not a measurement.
{"material": "amorphous SiO₂/largely crystalline HfO₂ with an oxide layer of 75% W and 25% Na", "family": "dipole layers between amorphous silica and largely crystalline hafnia", "design": {"dopant": "W", "codopant": "Na", "share": 25}, "added_cations_1e14_per_cm2": {"Na": 1.81, "W": 5.44}, "method": "Learned potentials made this structure. NEP89 quenched the two films, and PET-MAD relaxed them, and then, with every mass set to 25 u, melted the middle of the stack at 5000 K, held it at 3200 K for 4.5 ps, cooled it to 1400 K in 9 ps and then to 100 K, and relaxed it. r²SCAN at 500 eV (PAW, Γ point, dipole correction) then relaxed it for up to 12 steps, towards 0.12 eV/Å. Atoms tagged 0 stayed where the potentials put them, and those tagged 2 moved as one body. The undoped stacks' and crystalline oxides' values were calculated beforehand in the DFT code, with the same PAW files. A threshold shift is the vacuum step of a blank, which is the same stack with a layer of HfO₂, less this stack's.", "check_against_measurements": "This method missed its check: for six elements, differences between mean shifts were 0.32 V off, where 0.25 was allowed and predicting no change gives 0.44. That supports a large change's direction, and not its size. The other quantities are unchecked. No measured shift was compared for Na. No measured shift was compared for W.", "limits": "There is no silicon channel, gate metal or fixed charge, and the layer was put at the interface by hand. The potentials have no explicit long-range electrostatics. PET-MAD's energies favour large dipoles more than r²SCAN's do, so it probably exaggerates differences between layers. The slab's free faces can set its gap. The melt's height is fixed by an assumed volume for each oxide, which the added thickness mostly repeats.", "note": "This is one small glass. Its step scatters from glass to glass by 0.6 to 1.2 V, depending on the layer, so only the mean of many is a prediction. A state's shares are as the DFT code divides it among the atoms, and another division would give other shares.", "zero_of_the_shifts": "The blank only adds HfO₂ to HfO₂, which should shift nothing, yet its vacuum step lies 0.26 ± 0.05 V from that of the stack with no layer, for an unknown cause. So the zero of these shifts is unsure by about that much, and those from the blank were mostly more negative than the measured ones.", "threshold_shift_of_all_cells_V": {"mean": -0.614, "standard_error": 0.08, "cells": 126, "mean_from_the_stack_with_no_layer": -0.355}, "r2SCAN": {"vacuum_step_hafnia_less_silica_eV": 0.989, "slab_gap_eV": 1.942, "highest_filled_state_shares": {"O": 0.95, "Si": 0.0, "Hf": 0.04, "W": 0.0, "Na": 0.0}, "lowest_empty_state_shares": {"O": 0.39, "Si": 0.01, "Hf": 0.02, "W": 0.58, "Na": 0.0}, "threshold_shift_V": -2.607, "largest_force_left_eV_per_angstrom": 0.11, "dopants": {"Na": {"effective_coordination_number": 4.33, "oxygen_bond_angstrom": 2.489, "share_of_its_oxygens_on_Si": 0.5, "share_of_its_oxygens_on_Hf": 0.5}, "W": {"effective_coordination_number": 4.61, "oxygen_bond_angstrom": 1.846, "share_of_its_oxygens_on_Si": 0.25, "share_of_its_oxygens_on_Hf": 0.5}}, "Si_O_Si_bridges": 45, "oxygens_on_one_Si": 7, "O_O_bonds": 0}, "structure_from_the_learned_potentials": {"cell_angstrom": [10.5, 10.5, 30.0], "elements": "O O O O Si O Si O O O O O Si O O Si Si Si O Si Si O O O Si O Si O O Si O O O Si O O O O O Si Si O O Si O O O O O Si Si O O O O O O Si Si O Si O O O Si Si O O Si O O Si O O Hf Hf O O O O O O O O O Hf Hf O Hf O Hf Hf Hf Hf O O Hf O Hf O O O O O O O O Hf Hf O Hf Hf Hf O O O Hf O O O O O O Hf O Hf O O O O O O Hf Hf O O O Hf O O O O Hf Hf O O O W O Na O O O O O O O W Na W O O O O O O W W O O W", "tags": "101100001101111010111001000011101101111100010001011101000000111001010010112112121122211212111222212212111212222211222221211211111212212111122212111111111111111111111111111", "positions_angstrom": [[2.442, 7.543, 10.713], [8.443, 6.073, 7.784], [2.818, 7.383, 17.342], [2.472, 10.305, 10.568], [9.724, 2.888, 8.266], [2.887, 0.908, 7.97], [4.263, 3.494, 6.938], [10.034, 6.24, 5.774], [0.437, 9.044, 10.229], [9.826, 9.893, 13.792], [4.219, 4.968, 6.271], [8.716, 8.488, 11.887], [3.049, 0.973, 9.632], [4.8, 6.114, 10.755], [9.575, 6.553, 10.249], [7.697, 0.242, 5.795], [9.454, 2.082, 11.326], [8.454, 5.959, 6.151], [5.114, 9.614, 11.93], [3.118, 3.708, 9.868], [4.739, 4.832, 11.748], [3.634, 6.554, 8.133], [2.22, 6.694, 5.968], [7.219, 10.03, 13.441], [1.938, 1.7, 6.884], [7.77, 4.581, 5.561], [6.352, 8.117, 6.055], [4.83, 7.526, 5.911], [7.626, 4.811, 9.947], [5.191, 9.641, 10.322], [6.173, 4.321, 12.255], [3.028, 2.708, 6.182], [8.905, 8.776, 8.792], [8.915, 5.496, 9.208], [8.655, 2.882, 7.078], [9.499, 2.04, 9.683], [4.456, 8.392, 9.606], [4.184, 3.502, 11.054], [2.252, 2.319, 10.091], [5.614, 9.868, 13.446], [7.491, 9.409, 8.438], [9.236, 10.458, 5.352], [0.541, 7.594, 7.869], [8.642, 9.882, 12.705], [6.641, 9.567, 5.323], [3.904, 3.24, 8.53], [10.012, 4.357, 8.9], [6.738, 9.732, 9.815], [6.643, 8.289, 7.638], [3.58, 6.753, 9.813], [7.582, 4.566, 11.567], [4.899, 0.578, 14.212], [7.672, 0.173, 7.429], [1.528, 9.068, 12.702], [0.144, 10.117, 7.636], [0.609, 8.67, 5.468], [5.844, 3.1, 6.767], [0.024, 8.908, 8.717], [0.727, 7.261, 6.269], [7.322, 1.73, 5.243], [9.178, 6.965, 11.768], [8.874, 0.639, 11.717], [2.598, 5.21, 9.871], [1.306, 0.767, 5.712], [0.179, 10.134, 6.006], [1.795, 8.95, 11.127], [0.671, 2.4, 7.684], [8.004, 5.97, 12.234], [3.73, 6.478, 6.535], [7.495, 7.1, 5.509], [4.632, 0.593, 9.744], [7.357, 3.101, 6.15], [7.046, 3.795, 16.933], [10.394, 1.819, 21.07], [7.472, 7.099, 24.329], [0.633, 3.487, 20.297], [8.548, 1.804, 17.087], [8.62, 1.85, 24.757], [7.319, 2.582, 19.623], [8.946, 3.601, 22.944], [4.636, 1.96, 17.001], [8.453, 5.713, 17.818], [3.37, 5.346, 24.754], [0.972, 3.597, 22.751], [0.933, 8.849, 24.709], [0.827, 10.456, 20.612], [6.623, 1.958, 17.919], [8.621, 8.848, 24.757], [5.988, 3.647, 20.645], [6.221, 3.602, 22.744], [3.539, 0.864, 15.65], [0.046, 1.245, 17.357], [9.038, 6.449, 19.669], [7.472, 3.6, 24.33], [3.376, 8.853, 24.753], [6.18, 8.851, 24.698], [4.812, 8.852, 23.224], [5.033, 4.519, 15.375], [10.064, 8.85, 23.235], [3.375, 1.85, 24.753], [5.185, 6.774, 18.857], [3.691, 3.6, 22.936], [10.339, 0.182, 18.902], [3.285, 6.641, 15.03], [2.33, 2.642, 19.716], [3.696, 7.1, 22.944], [0.275, 5.608, 16.408], [4.811, 1.852, 23.223], [7.475, 0.098, 24.33], [0.931, 1.851, 24.712], [10.063, 1.851, 23.236], [2.225, 3.598, 24.334], [4.567, 0.098, 20.332], [10.216, 8.962, 21.123], [8.944, 7.103, 22.939], [6.175, 5.351, 24.701], [2.225, 7.1, 24.334], [6.222, 7.098, 22.742], [0.974, 7.103, 22.75], [2.663, 4.642, 16.664], [3.695, 0.102, 22.937], [10.371, 3.285, 18.337], [2.692, 10.26, 19.976], [2.23, 0.099, 24.335], [2.085, 1.664, 17.062], [5.947, 7.069, 20.606], [5.091, 3.87, 18.716], [2.784, 9.365, 15.16], [4.89, 1.947, 21.087], [0.928, 5.354, 24.702], [2.035, 5.06, 19.029], [8.618, 5.352, 24.753], [4.809, 5.349, 23.226], [3.205, 3.155, 18.029], [6.179, 1.853, 24.697], [5.022, 8.826, 21.09], [10.053, 5.185, 20.866], [9.029, 3.935, 16.822], [7.765, 7.849, 20.135], [8.948, 0.1, 22.944], [0.974, 0.099, 22.754], [6.223, 0.099, 22.744], [6.332, 5.482, 17.918], [10.059, 5.353, 23.229], [0.773, 7.712, 15.028], [7.189, 5.334, 19.923], [10.455, 2.565, 15.392], [9.936, 6.265, 14.692], [4.958, 5.34, 21.181], [8.071, 10.096, 20.601], [10.325, 6.556, 12.875], [1.762, 0.901, 14.228], [0.358, 10.184, 16.085], [5.891, 0.34, 18.912], [5.23, 8.49, 14.299], [8.529, 3.297, 11.852], [0.29, 7.047, 18.626], [1.571, 6.178, 17.706], [4.015, 9.365, 7.607], [3.455, 4.802, 14.82], [9.028, 4.702, 14.894], [4.568, 9.596, 16.709], [3.785, 5.094, 13.018], [0.29, 2.341, 12.348], [5.65, 6.936, 16.45], [8.662, 7.332, 14.996], [1.007, 9.437, 14.556], [1.083, 2.661, 14.019], [2.99, 2.847, 14.653], [1.326, 4.464, 14.039], [4.384, 8.033, 15.872]]}, "structure_after_r2SCAN": {"cell_angstrom": [10.5, 10.5, 30.0], "elements": "O O O O Si O Si O O O O O Si O O Si Si Si O Si Si O O O Si O Si O O Si O O O Si O O O O O Si Si O O Si O O O O O Si Si O O O O O O Si Si O Si O O O Si Si O O Si O O Si O O Hf Hf O O O O O O O O O Hf Hf O Hf O Hf Hf Hf Hf O O Hf O Hf O O O O O O O O Hf Hf O Hf Hf Hf O O O Hf O O O O O O Hf O Hf O O O O O O Hf Hf O O O Hf O O O O Hf Hf O O O W O Na O O O O O O O W Na W O O O O O O W W O O W", "tags": "101100001101111010111001000011101101111100010001011101000000111001010010112112121122211212111222212212111212222211222221211211111212212111122212111111111111111111111111111", "positions_angstrom": [[2.47, 7.555, 10.688], [8.443, 6.073, 7.784], [2.946, 7.479, 17.232], [2.492, 10.306, 10.538], [9.724, 2.888, 8.266], [2.887, 0.908, 7.97], [4.263, 3.494, 6.938], [10.034, 6.24, 5.774], [0.458, 9.044, 10.22], [9.859, 9.894, 13.737], [4.219, 4.968, 6.271], [8.701, 8.516, 11.834], [3.061, 0.987, 9.628], [4.862, 6.124, 10.676], [9.589, 6.573, 10.218], [7.697, 0.242, 5.795], [9.463, 2.098, 11.307], [8.454, 5.959, 6.151], [5.11, 9.647, 11.891], [3.142, 3.714, 9.878], [4.778, 4.862, 11.696], [3.634, 6.554, 8.133], [2.22, 6.694, 5.968], [7.235, 10.065, 13.393], [1.938, 1.7, 6.884], [7.77, 4.581, 5.561], [6.352, 8.117, 6.055], [4.83, 7.526, 5.911], [7.627, 4.835, 9.947], [5.196, 9.666, 10.294], [6.195, 4.383, 12.258], [3.028, 2.708, 6.182], [8.906, 8.776, 8.784], [8.919, 5.501, 9.209], [8.655, 2.882, 7.078], [9.489, 2.039, 9.661], [4.469, 8.416, 9.573], [4.26, 3.507, 11.013], [2.276, 2.332, 10.103], [5.629, 9.917, 13.398], [7.491, 9.409, 8.438], [9.236, 10.458, 5.352], [0.541, 7.594, 7.869], [8.659, 9.902, 12.672], [6.641, 9.567, 5.323], [3.904, 3.24, 8.53], [10.012, 4.357, 8.9], [6.746, 9.756, 9.804], [6.643, 8.289, 7.638], [3.604, 6.762, 9.803], [7.609, 4.592, 11.571], [4.93, 0.66, 14.117], [7.672, 0.173, 7.429], [1.593, 9.08, 12.685], [0.144, 10.117, 7.636], [0.609, 8.67, 5.468], [5.844, 3.1, 6.767], [0.024, 8.908, 8.717], [0.727, 7.261, 6.269], [7.322, 1.73, 5.243], [9.208, 7.007, 11.738], [8.884, 0.657, 11.684], [2.627, 5.214, 9.88], [1.306, 0.767, 5.712], [0.179, 10.134, 6.006], [1.822, 8.956, 11.115], [0.671, 2.4, 7.684], [8.066, 5.988, 12.227], [3.73, 6.478, 6.535], [7.495, 7.1, 5.509], [4.644, 0.617, 9.707], [7.357, 3.101, 6.15], [7.159, 3.889, 16.775], [10.577, 1.86, 20.932], [7.67, 7.145, 24.182], [0.806, 3.557, 20.256], [8.658, 1.883, 16.976], [8.817, 1.896, 24.61], [7.468, 2.685, 19.444], [9.144, 3.647, 22.797], [4.728, 2.042, 16.871], [8.588, 5.794, 17.705], [3.567, 5.392, 24.607], [1.17, 3.643, 22.604], [1.131, 8.895, 24.562], [1.008, 10.486, 20.488], [6.735, 2.042, 17.777], [8.819, 8.894, 24.61], [6.133, 3.708, 20.52], [6.418, 3.648, 22.597], [3.605, 0.936, 15.582], [0.134, 1.363, 17.32], [9.179, 6.531, 19.571], [7.67, 3.645, 24.183], [3.573, 8.899, 24.606], [6.377, 8.897, 24.551], [5.009, 8.898, 23.077], [5.125, 4.564, 15.144], [10.261, 8.896, 23.088], [3.572, 1.896, 24.606], [5.323, 6.833, 18.739], [3.889, 3.645, 22.789], [10.462, 0.241, 18.808], [3.367, 6.706, 14.911], [2.508, 2.755, 19.63], [3.893, 7.146, 22.797], [0.383, 5.631, 16.324], [5.009, 1.897, 23.076], [7.673, 0.144, 24.183], [1.128, 1.897, 24.565], [10.26, 1.896, 23.089], [2.422, 3.644, 24.187], [4.731, 0.154, 20.201], [10.409, 8.983, 20.96], [9.142, 7.149, 22.792], [6.372, 5.396, 24.554], [2.422, 7.145, 24.188], [6.419, 7.144, 22.595], [1.172, 7.148, 22.603], [2.8, 4.729, 16.552], [3.892, 0.148, 22.79], [10.506, 3.342, 18.245], [2.864, 10.329, 19.802], [2.427, 0.145, 24.188], [2.182, 1.766, 16.966], [6.099, 7.136, 20.482], [5.231, 3.939, 18.57], [2.821, 9.436, 15.13], [5.065, 2.006, 20.939], [1.125, 5.4, 24.555], [2.132, 5.161, 18.906], [8.815, 5.398, 24.606], [5.006, 5.395, 23.079], [3.331, 3.243, 17.925], [6.376, 1.898, 24.55], [5.182, 8.882, 20.941], [10.222, 5.26, 20.74], [9.14, 4.015, 16.741], [7.91, 7.93, 19.983], [9.145, 0.145, 22.797], [1.171, 0.144, 22.608], [6.42, 0.145, 22.597], [6.471, 5.557, 17.81], [10.256, 5.399, 23.082], [0.808, 7.786, 15.036], [7.345, 5.404, 19.811], [10.541, 2.642, 15.301], [10.017, 6.344, 14.627], [5.114, 5.387, 21.031], [8.281, 10.18, 20.41], [10.397, 6.655, 12.807], [1.81, 0.955, 14.127], [0.404, 10.29, 16.018], [6.041, 0.419, 18.772], [5.239, 8.552, 14.23], [8.529, 3.304, 11.829], [0.41, 7.152, 18.483], [1.675, 6.263, 17.588], [3.994, 9.38, 7.602], [3.522, 4.88, 14.7], [9.121, 4.778, 14.807], [4.658, 9.683, 16.624], [3.741, 5.17, 12.875], [0.314, 2.374, 12.261], [5.715, 7.002, 16.344], [8.712, 7.377, 14.924], [1.057, 9.519, 14.53], [1.145, 2.724, 13.925], [3.034, 2.912, 14.538], [1.371, 4.524, 13.927], [4.427, 8.1, 15.834]]}, "run_times": ["melt and quench of 2 cells with the learned potential PET-MAD, 64 runs (171 atoms): 2,325 to 6,696 s each on 4 vCPUs (AMD EPYC, Intel Xeon).", "r²SCAN relaxation, 127 runs (171 atoms): 141 to 1,203 s each on 16 vCPUs (AMD EPYC, Intel Xeon).", "HSE06 single point, 4 runs (171 atoms): 728 to 1,085 s each on 16 vCPUs (AMD EPYC, Intel Xeon)."]}